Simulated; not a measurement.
{"title": "Ag dissolved in ScAl", "series": ["Ag in intermetallic compounds, on a host atom's site", "Guests in ScAl, on the Al site", "Guests in ScAl, on the Sc site"], "method": "Plane-wave PAW DFT in our DFT code, in a neutral periodic cell of the ideal crystal, of fixed size, at 0 K, with no zero-point energy or spin–orbit coupling. The learned potential PET-OMat-S 1.0 proposed starting structures, and gives none of the values. r²SCAN relaxed them with quicker settings: a 2×2×2 k-mesh, a smearing of 0.2 eV, coarser grids, larger cores for a host's late metals, and plane waves that fade out around 390 eV. r²SCAN's energies are single points at those structures, on a 5×5×5 mesh (interpolated from a coarser one) with that cutoff at 450 eV and a search for lower electronic and magnetic states, and are extrapolated from a smearing of 0.1 eV to none. PBEsol, RPBE and optB86b-vdW gave single points on the coarse mesh, with spin only where r²SCAN has moments and with those structures stretched to each one's own lattice, and take r²SCAN's correction for the mesh.", "definitions": "A solution energy is that of putting one guest atom in the crystal, and is positive where that costs energy. The guest comes from face-centred cubic Ag. A removed host atom goes to a reservoir at either of two limits. Each is where the host meets that pure element (hexagonal close-packed Sc; face-centred cubic Al) or, if that comes first, where the other element's vacancies cost nothing. Each method has its own limits, which are named as in r²SCAN. These are outer bounds, which ignore antisites, the host's other compounds and any that the guest would form. A relaxation volume is by how much the defect would swell a free crystal, from the cell's pressure. The strain energy is roughly what that swelling would take off the solution energy, and hasn't been taken off. A route's highest saddle includes the making of any vacancy, and so is its activation energy in equilibrium, along its easiest direction. Routes and sites that aren't listed aren't compared, and may be lower.", "known_errors": "These solution energies haven't been checked against measurements. In compounds, activation energies were on average 51% off the measured ones, and 9 of 10 were too high. That misses our mark for the values. In tests, a final mesh 1.6 times as dense moved 9 solution energies by 0.03 eV on average (0.9% of their size, and 0.06 eV at most). Cells of twice the size moved 15 solution energies by 0.05 eV on average (1.4% of their size, and 0.19 eV at most). VASP in our DFT code's place moved 9 solution energies by 0.01 eV on average (0.3% of their size, and 0.03 eV at most).", "doubts": ["Some of these results are doubtful; see the notes after them."], "host": {"name": "ScAl", "structure": "CsCl type", "space_group": "Pm-3m (221)", "r²SCAN lattice constants, Å": [3.371, 3.371, 3.371], "r²SCAN bulk modulus, GPa": 81, "supercell": "108 sites, at least 14.3 Å from their images", "formation energy, eV per atom": {"r²SCAN": -0.49, "PBEsol": -0.47, "RPBE": -0.43, "optB86b-vdW": -0.48}, "r²SCAN mean Bader charges, e": {"Sc": 1.28, "Al": -1.28}, "r²SCAN chemical potentials, in eV from the pure elements'": {"Sc-rich": {"Sc": 0.0, "Al": -0.98}, "Al-rich": {"Sc": -0.98, "Al": 0.0}}}, "sites": {"on the Sc site": {"solution energy, eV": {"against pure Sc": {"r²SCAN": 0.99, "PBEsol": 0.82, "RPBE": 0.8, "optB86b-vdW": 0.87}, "Sc-rich": {"r²SCAN": 0.99, "PBEsol": 0.82, "RPBE": 0.8, "optB86b-vdW": 0.87}, "Al-rich": {"r²SCAN": 0.01, "PBEsol": -0.12, "RPBE": -0.07, "optB86b-vdW": -0.08}}, "agreement": "r²SCAN, PBEsol, RPBE and optB86b-vdW put its value against pure Sc from 0.80 to 0.99 eV, a spread of 19% of r²SCAN's value.", "in r²SCAN": {"guest's nearest atoms' distances, Å": {"Al": [2.8, 2.8, 2.8, 2.81, 2.81, 2.81, 2.81, 2.81], "Sc": [3.35, 3.35, 3.36, 3.36, 3.36, 3.36]}, "guest's Bader charge, e": -1.1, "guest's Bader volume, Å³": 22.9, "guest's moment, μB": 0.0, "relaxation volume, Å³": -4.5, "those distances in the perfect crystal, Å": {"Al": [2.92, 2.92, 2.92, 2.92, 2.92, 2.92, 2.92, 2.92], "Sc": [3.37, 3.37, 3.37, 3.37, 3.37, 3.37]}, "guest's distance from the site, Å": 0.01, "largest move of a host atom, Å": 0.12, "strain energy of the fixed cell, eV": 0.0, "atoms around the guest (x y z from it, Å)": "Al -1.62 -1.62 1.62; Al 1.62 -1.62 1.62; Al -1.62 -1.62 -1.62; Al 1.62 -1.62 -1.62; Al -1.62 1.62 1.62; Al -1.62 1.62 -1.62; Al 1.62 1.62 1.62; Al 1.62 1.62 -1.62; Sc 0.00 -3.35 0.00; Sc 0.00 0.00 3.35; Sc -3.36 0.00 0.00; Sc 3.36 0.00 0.00; Sc 0.00 0.00 -3.36; Sc 0.00 3.36 0.00"}}, "on the Al site": {"solution energy, eV": {"against pure Al": {"r²SCAN": 0.43, "PBEsol": 0.38, "RPBE": 0.32, "optB86b-vdW": 0.39}, "Sc-rich": {"r²SCAN": -0.55, "PBEsol": -0.56, "RPBE": -0.55, "optB86b-vdW": -0.57}, "Al-rich": {"r²SCAN": 0.43, "PBEsol": 0.38, "RPBE": 0.32, "optB86b-vdW": 0.39}}, "agreement": "r²SCAN, PBEsol, RPBE and optB86b-vdW put its value against pure Al from 0.32 to 0.43 eV, a spread of 26% of r²SCAN's value.", "in r²SCAN": {"guest's nearest atoms' distances, Å": {"Sc": [2.91, 2.92, 2.92, 2.92, 2.93, 2.93, 2.93, 2.93], "Al": [3.34, 3.35, 3.36, 3.36, 3.37, 3.38]}, "guest's Bader charge, e": -1.38, "guest's Bader volume, Å³": 25.5, "guest's moment, μB": 0.0, "relaxation volume, Å³": 4.1, "those distances in the perfect crystal, Å": {"Sc": [2.92, 2.92, 2.92, 2.92, 2.92, 2.92, 2.92, 2.92], "Al": [3.37, 3.37, 3.37, 3.37, 3.37, 3.37]}, "guest's distance from the site, Å": 0.02, "largest move of a host atom, Å": 0.01, "strain energy of the fixed cell, eV": 0.0, "atoms around the guest (x y z from it, Å)": "Sc -1.68 -1.67 1.69; Sc -1.68 -1.67 -1.69; Sc 1.70 -1.67 1.69; Sc 1.70 -1.67 -1.69; Sc -1.68 1.70 1.68; Sc -1.68 1.70 -1.69; Sc 1.69 1.70 1.68; Sc 1.69 1.70 -1.69; Al 0.01 -3.34 0.00; Al -3.35 0.01 0.00; Al 0.01 0.02 3.36; Al 0.01 0.02 -3.36; Al 3.37 0.02 0.00; Al 0.01 3.38 0.00"}}}, "compared": {"Sc-rich": {"lowest of these sites": {"r²SCAN": "Al site", "PBEsol": "Al site", "RPBE": "Al site", "optB86b-vdW": "Al site"}, "each route's highest saddle over the guest on its lowest site, eV": {"by Sc vacancies": {"r²SCAN": 4.32, "PBEsol": 4.21, "RPBE": 3.67, "optB86b-vdW": 4.03}, "by Al vacancies": {"PBEsol": 3.14, "RPBE": 2.78, "optB86b-vdW": 2.96}}, "lowest of these routes": {"r²SCAN": "by Al vacancies", "PBEsol": "by Al vacancies", "RPBE": "by Al vacancies", "optB86b-vdW": "by Al vacancies"}}, "Al-rich": {"lowest of these sites": {"r²SCAN": "Sc site", "PBEsol": "Sc site", "RPBE": "Sc site", "optB86b-vdW": "Sc site"}, "each route's highest saddle over the guest on its lowest site, eV": {"by Sc vacancies": {"r²SCAN": 1.79, "PBEsol": 1.91, "RPBE": 1.46, "optB86b-vdW": 1.64}, "by Al vacancies": {"r²SCAN": 4.59, "PBEsol": 4.56, "RPBE": 4.03, "optB86b-vdW": 4.37}}, "lowest of these routes": {"r²SCAN": "by Sc vacancies", "PBEsol": "by Sc vacancies", "RPBE": "by Sc vacancies", "optB86b-vdW": "by Sc vacancies"}}}, "notes_on_the_results": {"doubts": ["The route by Sc vacancies has doubts, which its own record lists.", "The route by Al vacancies has doubts, which its own record lists."]}, "run_times": ["r²SCAN relaxation of the perfect supercell, in our DFT code (108 atoms): 83 s on 16 vCPUs (AMD EPYC).", "r²SCAN single points at the full cutoff, on the fine mesh with a search for lower electronic states, and on the coarse mesh, in our DFT code, 3 runs (108 atoms): 31 to 46 s each on one H100.", "single points in PBEsol, RPBE, optB86b-vdW, in our DFT code, 3 runs (108 atoms): 9 to 17 s each on one H100.", "relaxations of a reference crystal or molecule in each functional, in our DFT code, 8 runs (1 to 2 atoms): 5 to 20 s each on 8 vCPUs (AMD EPYC, Intel Xeon).", "a search for single sites' forms with the learned potential PET-OMat-S 1.0, which only proposes structures, 2 runs (108 atoms): 32 to 57 s each on 4 vCPUs (AMD EPYC, Intel Xeon).", "r²SCAN relaxations of one site, in our DFT code, 2 runs (108 atoms): 83 to 184 s each on 8 vCPUs (AMD EPYC 9755, Intel Xeon Platinum 8259CL)."]}